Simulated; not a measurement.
{"formula": "CaCuP2O7", "space_group": "P2_1/c", "property": "vacancy", "of": {"defect": "P vacancy", "site": ["P", "4e", 0.3265, 0.2011, 0.0148], "charge": 0}, "method": {"name": "r²SCAN supercell, relaxed in a fixed cell", "program": "dft", "known_error": "In 25 pure metals the vacancy's energy was 0.3 eV from the measured one on average and up to 1.1 eV off, and five vacancies other than O's in compounds with a gap were 0.2 to 1.1 eV too low; no alloy or metallic compound was checked, and of magnetic compounds only two oxides, whose O vacancies were 0.3 and 0.9 eV too high."}, "notes": ["It is in an antiferromagnetic supercell of 88 atoms that repeats every 9.6 Å.", "In the compound the chemical potential of P is at most its element's, and wherever it is lower, the vacancy costs less by as much.", "Only the neutral defect was calculated, though in a crystal with a gap a charged one may cost less.", "An element's sites are numbered in the order in which the structure lists them.", "The remaining notes are on the crystal's structure and ground state.", "r²SCAN can choose the wrong magnetic order, or give one to a crystal that really has none."], "caution": "The crystal's structure or ground state is in some doubt; see the notes after the results.", "values": {"formation_energy_with_its_atom_put_in_its_element_eV": 11.27, "the_same_with_no_atom_moved_eV": 15.82, "element_as": "black P (space group Cmce; measured enthalpies usually start from red P or else from white P, which lies higher)", "change_of_net_moment_muB": 1.0}, "structure": {"cell": {"a": 5.233, "b": 8.035, "c": 13.256, "beta": 111.72}, "sites": [["Ca", "4e", 0.0126, 0.1786, 0.2242], ["Cu", "4e", 0.3163, 0.64, 0.6109], ["P", "4e", 0.3265, 0.2011, 0.0148], ["P", "4e", 0.4108, 0.0277, 0.6643], ["O", "4e", 0.1158, 0.1851, 0.9018], ["O", "4e", 0.1782, 0.0434, 0.7054], ["O", "4e", 0.2517, 0.1021, 0.0995], ["O", "4e", 0.3108, 0.1059, 0.5455], ["O", "4e", 0.3303, 0.6229, 0.7657], ["O", "4e", 0.3738, 0.6653, 0.4716], ["O", "4e", 0.498, 0.6496, 0.1547]], "relaxed_in": "r²SCAN", "starting_structure": "a measured one from the Crystallography Open Database"}, "ground_state": {"method": "r²SCAN", "program": "dft", "energy_above_hull_meV_per_atom": 0, "magnetic_order": "antiferromagnetic"}, "notes_on_the_results": {"notes": ["Of the sites that DFT relaxed, the cheapest is P1.", "Relaxing moves the nearest atoms: 4 O by between 1.04 Å inwards and 0.30 Å outwards. That counts only the distance from the site, and the whole move is up to 1.57 Å. The distances that shorten by 0.4 Å or more, to under 3.6 Å, are 2 O–O from 2.56 to 1.35 Å, 1 Cu–O from 3.67 to 2.78 Å, 1 Ca–O from 5.04 to 3.54 Å, 1 O–P from 3.98 to 3.21 Å, 1 O–P from 4.12 to 3.40 Å, 1 O–O from 3.11 to 2.69 Å and 3 more, which may include new bonds.", "The crystal's gap in r²SCAN is 1.57 eV, and the vacancy leaves 1.0 electrons in it, about 0.4 eV above the valence band, and 1.0 empty states in it, about 1.2 eV above the valence band. Further filled levels lie up to about 0.2 eV above the valence band.", "A learned potential (PET-OMat) gave DFT its first guesses. It also pushed the atoms around this vacancy to look for other minima, and the lowest that it reached in that way led DFT to the form that counts. Such a search can miss a still lower one. 20 further starting structures for DFT had a new bond or two between the vacancy's anions, or one anion moved into the empty site. Those gave no clearly lower form. Also relaxed: P2 from a pushed guess, 0.45 eV higher (its largest move is O's 1.35 Å and its shortest new contact is O–O at 1.33 Å); P2 from its first guess, 0.51 eV higher (its largest move is O's 1.05 Å, its shortest new contact is O–O at 1.28 Å and its highest filled level lies about 0.3 eV above the valence band); P1 from a starting structure with an anion in the empty site, 0.64 eV higher (its largest move is O's 1.38 Å, its shortest new contact is O–O at 1.29 Å and its highest filled level lies about 0.4 eV above the valence band); P1 from its first guess, 0.65 eV higher; P1 from a starting structure with an anion in the empty site, 0.68 eV higher; P1 from a starting structure with bonded anions, 0.73 eV higher; P2 from a starting structure with an anion in the empty site, 0.76 eV higher; P1 from a starting structure with bonded anions, 0.88 eV higher; P2 from a starting structure with bonded anions, 1.18 eV higher; P2 from a starting structure with bonded anions, 1.39 eV higher; P1 from a starting structure with bonded anions, 1.62 eV higher; P2 from a starting structure with bonded anions, 1.93 eV higher; and 10 more.", "The remaining notes are on the crystal's structure and ground state.", "Learned potentials relaxed some other structures of this formula and put them higher, and DFT didn't calculate them, so one may still be lower.", "Without a U, the gap in r²SCAN of a compound with moments on an open d shell can be several times too narrow."]}, "run_times": {"this_property": ["The learned potential PET-OMat, relaxations of a supercell with a vacancy (87 atoms, 2 defect positions): 5.0 min on 16 vCPUs (AMD EPYC).", "r²SCAN relaxation in a fixed cell, 28 runs (8 k-points, spin-polarised): from 66 s (88 atoms, 6 steps) to 6.0 min (87 atoms, 32 steps) on 16 vCPUs (AMD EPYC), summing to 78 min.", "r²SCAN single point, 8 runs (spin-polarised): from 19 s (44 atoms, 16 k-points) to 1.8 min (87 atoms, 8 k-points) on 16 vCPUs, summing to 8.5 min.", "Together these used 24 vCPU-hours.", "Its runs, timed or not, include those on the perfect crystal, but not any shared ones behind its element's energy."]}}